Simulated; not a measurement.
{"formula": "CuMoO4", "space_group": "P2/c", "property": "magnetic ground state among collinear orders", "method": {"name": "r²SCAN+U (U = 3 eV on Cu and 2.7 eV on Mo)", "program": "dft", "known_error": "It can choose the wrong order, or give one to a crystal that really has none, and on three antiferromagnets of divalent Cu in our tests, r²SCAN with a U made the strongest coupling 1.3 to 1.9 times the measured one. Its competing phases and elements may have used any of our builds. Put on one zero, their energies agreed within 0.13 meV per atom in nine of ten, but about one magnetic run in fifty ended in another state."}, "notes": ["The moments are spins alone, and a site's is that within a sphere whose radius is about 0.4 of its atom's shortest bond.", "A label such as O1 counts that element's sites, in the structure's order.", "In our tests on ten oxides and oxychlorides of divalent Cu, the gap in r²SCAN with a U missed measured ones by 0.4 eV on average, and was from 1.0 too narrow to 0.4 too wide."], "caution": "Some of these results are doubtful; see the notes after them.", "values": {"magnetic_order": "antiferromagnetic", "kind_of_order_is_decided_in_this_method": true, "net_moment_μB_per_formula_unit": 0.0, "site_moments_μB": {"Cu": [0.73, -0.73], "O1": [0.05, -0.05]}, "list_of_orders": [{"order": "the ground state's order (spins opposed in none of the Cu–Cu pairs at 3.16 Å, none at 4.49 Å, all at 4.65 Å and none at 5.83 Å)", "energy_meV_per_magnetic_atom": -2.5}, {"order": "spins opposed in none of the Cu–Cu pairs at 3.16 Å, all at 4.49 Å, none at 4.65 Å and all at 5.83 Å", "energy_meV_per_magnetic_atom": -1.2}, {"order": "spins opposed in none of the Cu–Cu pairs at 3.16 Å, all at 4.49 Å, all at 4.65 Å and all at 5.83 Å", "energy_meV_per_magnetic_atom": -1.1}, {"order": "spins opposed in half of the Cu–Cu pairs at 3.16 Å, half at 4.49 Å, none at 4.65 Å and none at 5.83 Å", "energy_meV_per_magnetic_atom": -1.1}, {"order": "spins opposed in all of the Cu–Cu pairs at 3.16 Å, all at 4.49 Å, none at 4.65 Å and none at 5.83 Å", "energy_meV_per_magnetic_atom": -0.2}, {"order": "parallel spins", "energy_meV_per_magnetic_atom": 0}]}, "structure": {"cell": {"a": 4.651, "b": 5.832, "c": 4.818, "beta": 92.09}, "sites": [["Cu", "2e", 0, 0.1748, 0.25], ["Mo", "2f", 0.5, 0.6829, 0.25], ["O", "4g", 0.2408, 0.1335, 0.5783], ["O", "4g", 0.2836, 0.3947, 0.0566]], "relaxed_in": "r²SCAN+U (U = 3 eV on Cu and 2.7 eV on Mo)", "starting_structure": "a calculated one from the Open Quantum Materials Database"}, "ground_state": {"method": "r²SCAN+U", "program": "dft", "energy_above_hull_meV_per_atom": 17}, "notes_on_the_results": {"notes": ["By their coarse meshes of k-points, the list's energies can be several meV off.", "The crystal lies 17 meV per atom above another structure of this formula, a measured one (COD 1535336) in space group P-1.", "Spins are parallel out to 4.49 Å, and opposed in all of the Cu–Cu pairs at 4.65 Å and in none at 4.82 Å. The spins form alternating (100) layers, 4.6 Å apart.", "This is the lowest state found from 13 collinear starts. The list's distances and energies, per Cu, are from rougher runs with fewer k-points, on the structure relaxed from parallel spins. With the full k-points, and relaxed only where that promised a gain, this state lies 2.4 meV per Cu below parallel spins. Relaxing this order promised next to no gain, so its structure is the one to which the parallel start relaxed. The list leaves out further states, from −1.0 up.", "The electrons with a U may settle in several states, and this is the lowest that a search found in this cell."]}}